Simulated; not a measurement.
{"formula": "AlIrO4", "space_group": "Cmmm", "property": "altermagnetism and spin splitting", "method": {"name": "r²SCAN", "program": "dft", "known_error": "Its classing of a given order agreed with a second analysis for all 137 antiferromagnets in our tests, so it is as sure as the calculated order and structure."}, "notes": ["These values belong to the calculated collinear order, which may well not be the real one, and another order would have others.", "The values leave out spin–orbit coupling.", "The remaining notes are on the crystal's structure and ground state.", "The ground state's two gaps alone don't show whether spin–orbit coupling has inverted the bands.", "Without a U, r²SCAN can turn an insulating oxide or halide with moments into a metal.", "The magnetic orders were compared without spin–orbit coupling, which is strong on Ir, and can change which is lowest.", "r²SCAN can give a metal moments that are too large, or that the real one lacks, and can choose the wrong order."], "caution": "The crystal's structure or ground state is in some doubt; see the notes after the results.", "structure": {"cell": {"a": 6.226, "b": 6.291, "c": 3.018}, "sites": [["Al", "2a", 0, 0, 0], ["Ir", "2c", 0.5, 0, 0.5], ["O", "4h", 0.1907, 0, 0.5], ["O", "4i", 0, 0.3019, 0]], "relaxed_in": "r²SCAN", "starting_structure": "a calculated one, made by putting other elements into a structure from the Materials Project or the Crystallography Open Database and relaxing it with the learned potential PET-OMat"}, "values": {"is_altermagnet": false, "largest_spin_moment_within_a_sphere_μB": 0.67}, "ground_state": {"method": "r²SCAN", "program": "dft", "energy_above_hull_meV_per_atom": 41, "magnetic_order": "antiferromagnetic"}, "notes_on_the_results": {"notes": ["In the calculated order, spins are opposed in all of the Ir–Ir pairs at 3.02 Å. The real crystal's pattern can be another.", "It isn't an altermagnet, since a translation takes one spin's atoms to the other's, which makes the two spins' bands the same at every k-point. None of the orders that were searched is one.", "The remaining notes are on the crystal's structure and ground state.", "The crystal lies 41 meV per atom above another structure of this formula, one from Alexandria in space group I4_1md.", "By the formula's charges, its Ir has four 5d electrons, and in an octahedron spin–orbit coupling usually leaves such an ion with no moment (J = 0). So the real crystal may well have no moments on Ir, and no order of them. In our tests K₂OsBr₆ and Ba₂YIrO₆ kept their moments even with the coupling, though both are really non-magnetic (Warzanowski et al., doi:10.1103/PhysRevB.108.125120, 2023; and Hammerath et al., arXiv:1707.06027, 2017)."]}}